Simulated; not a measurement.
{"formula": "YSc3Au2", "space_group": "Pmc2_1", "property": "plasma frequency and Fermi velocity", "method": {"name": "r²SCAN", "program": "The DFT code and BoltzTraP2 26.3.1", "known_error": "In our tests on 28 metals, its plasma frequencies missed the measured ones by 13% in the median and were mostly too high, most of all in the magnets Fe and FeSn, at 1.7 and 2.6 times the measured."}, "notes": ["BoltzTraP2 interpolated the bands from 340 irreducible k-points. The sums over the Fermi surface are at 300 K, without spin–orbit coupling. The plasma frequency is Drude's, unscreened. All electrons are taken to have one mean free path λ, which isn't calculated. Correlations that make electrons heavier are left out."], "structure": {"cell": {"a": 4.71, "b": 8.415, "c": 6.825}, "sites": [["Y", "2a", 0, 0.0701, 0], ["Sc", "2a", 0, 0.3338, 0.3684], ["Sc", "2b", 0.5, 0.1794, 0.6642], ["Sc", "2b", 0.5, 0.4316, 0.0353], ["Au", "2a", 0, 0.3538, 0.7632], ["Au", "2b", 0.5, 0.1542, 0.267]], "relaxed_in": "r²SCAN", "starting_structure": "a calculated one from the Alexandria database"}, "values": {"plasma_frequency_eV": 1.94, "rms_fermi_velocity_1e5_m_per_s": 2.32, "resistivity_times_mean_free_path_1e-16_ohm_m2": 35.2, "lowest_plasma_frequency_eV": 1.53, "highest_plasma_frequency_eV": 2.41, "resistivity_times_mean_free_path_along_best_axis_1e-16_ohm_m2": 26.8, "resistivity_times_mean_free_path_along_worst_axis_1e-16_ohm_m2": 47.4}, "ground_state": {"method": "r²SCAN", "program": "dft", "energy_above_hull_meV_per_atom": 12, "magnetic_order": "none"}, "notes_on_the_results": {"notes": ["The plasma frequency is 2.41 eV along a, 1.79 along c and 1.53 along b, with a root mean square of 1.94. On their own k-mesh, these sums have 0.61 states per eV and atom at the Fermi level.", "The resistivity times λ is 26.8 × 10⁻¹⁶ Ω m² along a, 37.2 along c and 47.4 along b, with a harmonic mean of 35.2."]}, "run_times": {"this_property": ["r²SCAN single point with band energies, 5 runs (12 atoms, 168 k-points): from 12 s (bands at 60 k-points) to 52 s (bands at 320 k-points) on 16 vCPUs (AMD EPYC), summing to 2.8 min.", "BoltzTraP2, band interpolation and Boltzmann transport, 3 runs (12 atoms, 8 bands): from 3 s (60 irreducible k-points) to 3 s (340 irreducible k-points) on 4 vCPUs (AMD EPYC), summing to 9 s.", "Together these used 45 vCPU-minutes."]}}